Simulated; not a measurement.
{"formula": "Bi2MgS4", "space_group": "C2/m", "property": "band gap", "method": {"name": "HSE06, without phonons or spin–orbit coupling, but for the values that name the coupling", "program": "dft", "known_error": "In our tests on 56 compounds of Tl, Pb or Bi, HSE06 without spin–orbit coupling missed the measured gap by 0.5 eV on average, and was usually too wide."}, "notes": ["HSE06's band edges were sought on its k-mesh, at points where the ground state's bands lie at or near their edges, and where its own levels pointed to a narrower gap. So a place that symmetry doesn't fix is usually taken from those bands, and is only rough.", "The change that spin–orbit coupling makes to the gap is from HSE06 made self-consistent with it.", "In our tests on 16 gaps under 4 eV, HSE06 with the coupling was 0.2 eV narrower than measured on average, and it can be 1 eV narrower in an ionic crystal.", "Coordinates of k are in the reciprocal axes of the conventional cell."], "values": {"band_gap_eV": 2.33, "gap_type": "indirect", "valence_top_at": "near k = (0, 0.11, 0.5)", "conduction_bottom_at": "near k = (0.67, 0, 0)", "least_direct_gap_eV": 2.46, "least_direct_gap_at": "near k = (0.66, 0, −0.07)", "band_gap_with_spin_orbit_eV": 1.8, "least_direct_gap_with_spin_orbit_eV": 1.91}, "structure": {"cell": {"a": 12.774, "b": 3.919, "c": 15.033, "beta": 114.83}, "sites": [["Bi", "4i", 0.222, 0, 0.37], ["Bi", "4i", 0.3532, 0, 0.1367], ["Mg", "2a", 0, 0, 0], ["Mg", "2c", 0, 0, 0.5], ["S", "4i", 0.0099, 0, 0.1717], ["S", "4i", 0.1659, 0, 0.6766], ["S", "4i", 0.3441, 0, 0.9605], ["S", "4i", 0.3936, 0, 0.5476]], "relaxed_in": "r²SCAN", "starting_structure": "a calculated one from the Open Quantum Materials Database"}, "ground_state": {"method": "r²SCAN", "program": "dft", "energy_above_hull_meV_per_atom": 0, "band_gap_eV": 1.98, "band_gap_with_spin_orbit_eV": 1.45, "magnetic_order": "none"}, "run_times": {"this_property": ["HSE06 single point with band energies, 2 runs (14 atoms): 17 s (15 k-points, bands at 5 k-points) and 33 s (36 k-points, bands at 8 k-points) on 16 vCPUs (AMD EPYC).", "HSE06+SOC single point with band energies (14 atoms, 15 k-points, bands at 5 k-points): 3.8 min on 16 vCPUs (AMD EPYC).", "Together these used 75 vCPU-minutes."]}}